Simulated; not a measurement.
{"formula": "Pt2HfO6", "space_group": "P-31m", "property": "effective masses", "method": {"name": "r²SCAN without spin–orbit coupling or phonons, as the bare bands' conductivity masses, averaged over each edge's carriers at 300 K", "program": "The DFT code and BoltzTraP2 26.3.1"}, "notes": ["A carrier's mass is the harmonic mean over directions.", "The distance to the next band is the least at one k-point, among the states within 0.1 eV of the edge.", "Spin–orbit coupling on its heavy atoms can change the masses markedly.", "Coordinates of k are in the reciprocal axes of the conventional cell.", "The remaining notes are on the crystal's structure and ground state.", "In our tests on compounds of Rh, Ir, Pd, Pt or Au with oxygen or a halogen, the gap in r²SCAN was typically 30 to 50% narrower than HSE06's, which may itself be too wide.", "With spin–orbit coupling a gap in r²SCAN is usually too narrow, so it needn't be nearer the real one than the gap without."], "caution": "Some of these results are doubtful; see the notes after them.", "structure": {"cell": {"a": 5.187, "c": 4.394}, "sites": [["Pt", "2c", "1/3", "2/3", 0], ["Hf", "1b", 0, 0, 0.5], ["O", "6k", 0.3394, 0, 0.2384]], "relaxed_in": "r²SCAN", "starting_structure": "a calculated one from the Alexandria database"}, "values": {"electron_mass_mₑ": 1.0, "electron_masses_by_direction_mₑ": {"in the ab plane": 1.3, "along c": 0.72}, "electron_density_of_states_mass_mₑ": 2.6, "effective_density_of_conduction_states_at_300_K_per_cm3": 1e+20, "conduction_bottom_at": "Γ", "distance_to_the_next_conduction_band_eV": 0.0, "hole_mass_mₑ": 3.5, "hole_masses_by_direction_mₑ": {"in the ab plane": 4.2, "along c": 2.6}, "hole_density_of_states_mass_mₑ": 12, "effective_density_of_valence_states_at_300_K_per_cm3": 1e+21, "valence_top_at": "near k = (0.46, −0.21, 0.37)", "distance_to_the_next_valence_band_eV": 0.0}, "ground_state": {"method": "r²SCAN", "program": "dft", "energy_above_hull_meV_per_atom": 69, "magnetic_order": "none"}, "notes_on_the_results": {"notes": ["Two bands meet at the conduction bottom, to within 5 meV.", "With spin–orbit coupling the valence top is at Γ, so the holes' masses may differ from these."], "on_the_method": {"known_error": "We have no test on bands as narrow as its holes', whose masses depend strongly on the functional, and whose real carriers often hop as small polarons."}}, "run_times": {"this_property": ["r²SCAN single point with band energies, 3 runs (9 atoms, 96 k-points): from 5 s (bands at 1 k-point) to 18 s (bands at 253 k-points) on 4 vCPUs (AMD EPYC), summing to 32 s.", "r²SCAN single point with band energies, 3 runs (9 atoms, 96 k-points): from 6 s to 11 s (both of those: bands at 320 k-points) on 16 vCPUs (AMD EPYC), summing to 25 s.", "BoltzTraP2, band interpolation and Boltzmann transport (9 atoms, 6 bands, 574 irreducible k-points): 17 s on 4 vCPUs (AMD EPYC).", "Together these used 9.9 vCPU-minutes."]}}